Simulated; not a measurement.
{"formula": "LaOS", "space_group": "Cmce", "property": "refractive index and optical absorption", "method": {"name": "r²SCAN by independent particles, moved to HSE06's gap, without excitons, local fields, phonons or spin–orbit coupling", "program": "dft", "known_error": "In our tests on 54 crystals with direct gaps over 1.2 eV, it missed the refractive index measured below the gap by 3% on average, while Abbe numbers were about a quarter too high, and absorption near the edge was often only half the measured."}, "notes": ["Local fields, which are strong in a molecule or a molecular ion, would lower the index most along its bonds, and can halve the birefringence. r²SCAN misplaces the f levels of La, so the transitions from or to them are unreliable.", "The onsets share the error of HSE06's gap. In our tests on 150 semiconductors to which it gave 1 to 4 eV, HSE06 missed the measured gap by 0.3 eV on average, and was up to about 1 eV too narrow in ionic ones.", "Coordinates of k are in the reciprocal axes of the conventional cell.", "The remaining notes are on the crystal's structure and ground state.", "The gap in r²SCAN is typically 20 to 30% too narrow, by our tests."], "caution": "Some of these results are doubtful; see the notes after them.", "values": {"refractive_index_at_long_wavelengths": 2.27, "electronic_permittivity": 5.15, "refractive_index_at_589_nm": 2.35, "refractive_index_at_589_nm_by_polarisation": {"along a": 2.19, "along b": 2.43, "along c": 2.43}, "birefringence_at_long_wavelengths": 0.2, "birefringence_at_589_nm": 0.237, "abbe_number": null, "onset_of_direct_absorption_at_1_per_μm_eV": 3.2, "onset_above_band_gap_eV": 0.7, "onset_of_direct_absorption_at_10_per_μm_eV": 4.35, "direct_absorption_at_589_nm_per_μm": 0, "efficiency_of_an_ideal_solar_cell_0.5_μm_thick_by_direct_absorption_percent": 2.0}, "structure": {"cell": {"a": 13.269, "b": 5.95, "c": 5.945}, "sites": [["La", "8d", 0.1612, 0, 0], ["O", "8e", 0.25, 0.2442, 0.25], ["S", "8f", 0, 0.1247, 0.625]], "relaxed_in": "r²SCAN", "starting_structure": "a measured one from the Crystallography Open Database"}, "measured": ["The measured optical gap is 2.56 eV, the onset of absorption within the sulphur pairs, at an unstated temperature, by diffuse reflectance, on a powder, taken here to be of the form with space group Cmce (Sasaki et al., Nature Communications, 2021).", "A measured optical gap includes the effect of vibrations, which usually narrow it, by as much as 1 eV in the widest gaps. The exciton's binding lowers it too, and only some calculations include that. It can lie above a calculated one where the gap is indirect or forbidden, or where it is read from a Tauc plot, which depends on the kind of transition that is assumed."], "ground_state": {"method": "r²SCAN", "program": "dft", "energy_above_hull_meV_per_atom": 0, "magnetic_order": "none"}, "notes_on_the_results": {"notes": ["Every transition is moved up by 0.71 eV, which makes the least direct gap 3.07 eV, as in HSE06. The band gap in HSE06 is 2.50 eV, and without phonons nothing is absorbed between the two.", "The transition across r²SCAN's least direct gap, at a point near k = (1, 0.19, 0.19), is weak: its Kane energy 2|p|²/m is 0.06 eV, as a mean over polarisations (0.00 along a, 0.10 along b and 0.09 along c). The first transition at that point whose mean Kane energy is 1 eV or more lies 2.52 eV higher.", "Some polarisation reaches 1 per μm at 3.16 eV, and at 4.31 eV all of them do, a spread of 1.15 eV. By axis, it is first reached at 4.31 eV along a, 3.16 eV along b and 3.16 eV along c.", "Up to 10 eV, the mean ε₂, smoothed, has peaks of 8.4 at 5.7 eV, 6.8 at 6.8 eV and 8.3 at 8.5 eV.", "The mean index rises by 0.0689 from 656 to 486 nm, for an Abbe number of 19.6, which doesn't count, since the crystal absorbs at or near those wavelengths.", "Sunlight (AM1.5G) offers 6.2 mA/cm² above the band gap of 2.50 eV, of which a film 500 nm thick on a mirror, with no reflection at its front, absorbs 1.0. With only the radiative loss of a perfect absorber with that gap, a film's efficiency would be 2.0%. That counts only direct absorption. With so indirect a gap a real film also absorbs with a phonon's help, as silicon does, and could be far more efficient."]}, "run_times": {"this_property": ["HSE06 single point with band energies (12 atoms, 36 k-points, bands at 2 k-points): 43 s on 16 vCPUs (AMD EPYC).", "r²SCAN single point with independent-particle optics, 2 runs (12 atoms, 96 k-points): 22 s (1 k-point for the optics, 68 empty bands) and 9.0 min (94 empty bands) on 4 vCPUs (Intel Xeon).", "Together these used 49 vCPU-minutes."]}}